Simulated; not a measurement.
{"formula": "PdAg2Au8", "space_group": "C2/m", "property": "Bader charges", "method": {"name": "r²SCAN, with Bader's analysis of the density", "program": "our DFT code", "known_error": "In our tests on over 100 crystals, our DFT code's and VASP's mean charges of an element differed by 0.01 e in the median, and by about 0.3 e at most, in perchlorates, where our DFT code's match a calculation with all the electrons."}, "notes": ["A Bader charge is not an oxidation state: in a salt it's usually smaller, and in an alloy it also counts how the atoms share the space.", "Our own script averages the atoms' charges, and gives any maximum of the density on a bond between two like atoms of a non-metal or metalloid to those atoms.", "Electrons between the atoms, as in an electride, count as an atom's unless the density has a maximum there.", "The values leave out spin–orbit coupling."], "values": {"mean_charges_e": {"Pd": 0.08, "Ag": 0.27, "Au": -0.08}, "mean_basin_volumes_Å3": {"Pd": 15.4, "Ag": 15.3, "Au": 17.9}}, "structure": {"cell": {"a": 14.754, "b": 4.107, "c": 6.462, "beta": 104.92}, "sites": [["Pd", "2a", 0, 0, 0], ["Ag", "4i", 0.2731, 0, 0.3636], ["Au", "4i", 0.091, 0, 0.4501], ["Au", "4i", 0.1804, 0, 0.9078], ["Au", "4i", 0.3641, 0, 0.8201], ["Au", "4i", 0.4552, 0, 0.2709]], "relaxed_in": "r²SCAN", "starting_structure": "a calculated one from the Alexandria database"}, "ground_state": {"method": "r²SCAN", "program": "our DFT code", "energy_above_hull_meV_per_atom": 3, "magnetic_order": "none"}, "run_times": {"this_property": ["Our DFT code, r²SCAN single point with Bader charges (11 atoms, 450 k-points): 20 s on 16 vCPUs (AMD EPYC)."]}}